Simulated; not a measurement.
{"what": "One Ar atom of 50 eV hits fluorinated monoclinic HfO₂(-111), with 18.3 F per nm², at 55° from the normal, as an ion from a plasma would", "aimed_at": "point 1 of an evenly scattered sequence, travelling at 198° from the x axis", "series": "Other records change one of the energy, the projectile, the angle, the aim and the surface.", "method": "Born–Oppenheimer dynamics on r²SCAN forces from plane-wave PAW DFT in VASP, at a cutoff of 400 eV, with the PAW files F_GW_new, Hf_sv_GW, O_GW_new and Ar_GW, the Γ point, Gaussian smearing of 0.08 eV and no dipole correction. Our script moved the atoms by velocity Verlet, with a varying time step. The slab was relaxed in r²SCAN, to forces of 0.04 eV/Å, and starts at rest, with no thermal or zero-point motion. The Ar arrives as a neutral atom with 50 eV far from the surface, and stands for an ion that has been neutralised on its way in. The atoms at the slab's back are on weak springs, with friction and a mass of at least 16 daltons, so that they take up the shock as a deep solid would. Atoms over 4.6 Å to the side of the first contact have a weaker friction, which takes up what would have spread sideways, unless the projectile has touched them or they're off their sites. Spin-polarised states are tried as atoms come loose. They're also tried every 70 steps while a bond is broken. From 66 fs on, up to 32 more trials come every four steps while a recoil of B, C, N, O, S, Se, Mo or W that has been torn from its bonds has no moment, or has come back with a high spin (when a lower one is tried), and up to 20 of them every ten steps while a bond is broken and there's no spin. A torn recoil counts as loose. If a trial's state is lower, and the atom or group that gains the moment is loose, that gets the difference back as motion, having been pulled back by too high a state. Otherwise the difference is lost. Whatever comes clear of the slab is taken out of the cell, and its energy is corrected for the rest of its way by calculating it and the slab apart. The run ends 60 fs after the last atom had 1 eV or was on its way out, or at a limit of time or steps. It goes on for up to 510 fs after the hardest collision while a halogen, or a projectile heavier than He, is driven in and most of the energy is potential, since it may then rebound. If a bond has changed, an atom other than H is over 2 Å from its place, or the slab has gained or lost an atom, it's then relaxed with its back held, which is a sudden quench.", "surface": "The slab was cut from the bulk crystal, with 3 trilayers, of which the lowest is held. Some of the top layer's O were each exchanged for two F, at places that were sought with the learned potential PET-MAD and ranked in r²SCAN+rVV10. That layer is an oxyfluoride, with about a quarter of the F below the surface. Its back has the same ending, which is held too. The cell is Hf₃₆O₄₈F₄₈, over 131 Å², and 10.8 Å thick. Here only 45 atoms count as its back, and the rest are free.", "known_errors": "This is one trajectory, and no yield or mean. The first collision changes smoothly with the aim and the energy, but what leaves and what damage stays can change wholly with a shift of a few tenths of an Å, as a real surface's vibrations would bring. The surface is undamaged, where one under a plasma is soon disordered. The electrons stay in their ground state, so an ion's neutralisation energy and any heating of the electrons are left out. Along the part of its path that lies no more than 1 Å outside the slab, Lindhard and Scharff's formula puts the projectile's loss to them at 4.3 eV (9% of its energy), which is only a rough guide for so slow an atom, and ignores the slab's gap, which should lessen it. The usual cells' sizes and frictions were tested with the learned potential NEP89 and a ZBL repulsion, on 780 impacts of Ar at 25 to 75 eV on 13 surfaces, against cells of about 800 to 1,500 atoms, which for the amorphous ones were wider but no deeper. The projectile's fate was the same in 97%, and the energy that it kept differed by a mean 0.4% of the impact's. Where either cell lost an atom off its top, both lost as many in about 70%. The counts of broken bonds differed by 28% of their mean. This sort of impact hasn't been checked against measurements.", "depths": "Depths count down from the host's top, which is the highest atom of its own elements in the slab at rest, outside any loose molecule, and are negative above that. Bonds are judged by distance.", "first_atoms_near_the_line_of_flight_in_r²SCAN": [{"atom": "F", "depth_Å": -1.19, "off_the_line_by_Å": 1.61, "bonded_to": "1 Hf", "its_shortest_bond_Å": 1.89, "Bader_charge_e": -0.65}, {"atom": "F", "depth_Å": -0.33, "off_the_line_by_Å": 1.79, "bonded_to": "3 Hf", "its_shortest_bond_Å": 2.05, "Bader_charge_e": -0.75}, {"atom": "F", "depth_Å": -0.64, "off_the_line_by_Å": 0.6, "bonded_to": "2 Hf", "its_shortest_bond_Å": 2.01, "Bader_charge_e": -0.71}, {"atom": "Hf", "depth_Å": 0.98, "off_the_line_by_Å": 1.54, "bonded_to": "4 O and 4 F", "its_shortest_bond_Å": 2.01, "Bader_charge_e": 2.68}], "outcome_in_r²SCAN": "The Ar is reflected, and keeps 1.92 eV (3.8% of its energy). Knocked off the top: F. Once relaxed, atoms of the slab that have moved by over 1 Å: 1 O and 1 F (the deepest began 1.7 Å beneath the host's top). The furthest move is 2.24 Å. Bonds between its remaining atoms that are broken: 1 Hf–O and 1 Hf–F. New ones: 1 Hf–F (2.22 Å).", "the_trajectory_in_r²SCAN": {"fs": 341, "steps": 186, "the_projectile's_greatest_depth_Å": -0.79, "its_closest_approaches_Å": {"F": 1.4, "Hf": 1.95, "O": 2.64}, "falls_to_a_lower_electronic_state": ["0.02 eV at 90 fs, of which 0.01 went back into motion"], "what_came_clear": [{"what": "F", "through": "the top", "clear_after_fs": 128, "from_depths_Å": [-0.6], "kinetic_energy_far_away_eV": 4.55, "degrees_from_the_normal": 50, "cost_of_the_rest_of_its_way_when_taken_out_eV": 0.43}, {"what": "Ar", "through": "the top", "clear_after_fs": 200, "kinetic_energy_far_away_eV": 1.92, "degrees_from_the_normal": 29, "turned_by_degrees": 100, "cost_of_the_rest_of_its_way_when_taken_out_eV": 0.01}], "greatest_kinetic_energy_of_one_of_the_slab's_atoms_eV": {"O": {"in_the_trajectory": 12.76, "from_a_head-on_collision_of_two_free_atoms": 40.84}, "Hf": {"in_the_trajectory": 3.23, "from_a_head-on_collision_of_two_free_atoms": 29.89}, "F": {"in_the_trajectory": 24.09, "from_a_head-on_collision_of_two_free_atoms": 43.68}}, "where_the_energy_is_at_the_end_eV": {"the_motion_of_all_that_left": 6.47, "the_motion_of_all_that_stayed": 8.97, "potential_energy": 21.64, "taken_up_by_friction": 13.52, "lost_in_changes_of_electronic_state": 0.01, "lost_by_the_total's_error": -0.61}, "some_steps": {"columns": ["fs", "the projectile's depth, Å", "its kinetic energy, eV", "its nearest atom, Å", "the slab's kinetic energy, eV", "the potential energy, eV"], "rows": [[0.8, -3.98, 50.02, "F 3.25", 0.0, -0.02], [5.0, -3.6, 49.99, "F 2.88", 0.0, 0.02], [9.2, -3.23, 49.91, "F 2.63", 0.0, 0.1], [13.4, -2.86, 49.83, "F 2.52", 0.01, 0.17], [17.6, -2.49, 49.66, "F 2.59", 0.02, 0.33], [21.8, -2.13, 48.33, "F 2.13", 0.07, 1.62], [26.0, -1.79, 44.41, "F 1.83", 0.58, 5.04], [30.4, -1.46, 40.45, "F 1.82", 2.69, 6.91], [38.9, -0.98, 19.97, "F 1.40", 12.13, 18.01], [41.1, -0.9, 12.34, "F 1.45", 20.05, 17.67], [81.7, -1.49, 2.17, "F 2.17", 21.02, 25.02], [123.0, -2.49, 1.9, "F 2.66", 16.74, 27.44], [187.7, -4.2, 1.94, "F 3.41", 11.38, 25.05], [229.7, null, null, null, 11.99, 22.47], [313.7, null, null, null, 8.83, 22.62]]}}, "the_hardest_collision": {"about": "The step with the greatest force on the projectile, before anything had left. Its potential energy counts from the slab at rest and the projectile far away, and is a single point in each method on r²SCAN's structures.", "fs": 38.9, "depth_Å": -0.98, "nearest_atom": "F", "distance_Å": 1.4, "r²SCAN_force_eV_per_Å": 41.3, "the_projectile's_kinetic_energy_eV": 19.97, "potential_energy_eV": {"r²SCAN": 18.01, "r²SCAN+rVV10": 17.76, "PBEsol": 17.12, "RPBE": 19.13}, "the_methods'_spread": "2.01 eV, which is 4% of the impact's energy"}, "afterwards": {"about": "The slab was relaxed in r²SCAN to forces of 0.07 eV/Å, which can leave a few tenths of an eV of strain. The lasting energy is that of this slab, and of each atom or group that was taken out, relaxed and at rest, over the untouched slab's and the free projectile's. The other methods' are single points on r²SCAN's structures. Each atom's places are those of its periodic image that began nearest the first contact, which needn't be the one that was pushed.", "lasting_energy_eV (negative is downhill)": {"r²SCAN": 7.63, "r²SCAN+rVV10": 7.81, "PBEsol": 7.76, "RPBE": 6.67}, "methods_on_its_sign": "they agree", "starting_places_with_no_like_atom_within_1_Å": "1 O and 2 F", "net_moment_before_and_after_μB": [0.0, 1.0], "the_furthest_moves_of_over_1_Å": ["O from -5.81 -1.42 -1.71 to -5.33 -1.62 0.48", "F from 1.84 -3.21 1.19 to 2.88 -3.41 0.92"]}, "starting_structure": {"about": "36 atoms at and beneath the first contact, relaxed in r²SCAN. All places are in Cartesian Å, with x and y from the aim, and z from the host's top. The line of flight crosses x = y = 0 at z = 3.78.", "cell": [[11.87, 0.0, 0.0], [-4.945, 11.033, 0.0], [0.0, 0.0, 24.8]], "r²SCAN_gap_on_these_k-points_eV": 5.22, "atoms": ["F -0.35 3.53 1.78", "F -1.01 -3.82 1.78", "F -3.76 0.47 1.19", "F 1.84 -3.21 1.19", "F 0.22 -1.12 0.96", "F -2.80 3.07 0.89", "F 2.80 -0.61 0.89", "F -3.46 -4.29 0.89", "F 1.07 1.84 0.64", "F -5.19 -1.84 0.64", "F -2.29 -2.15 0.33", "Hf -0.69 3.01 0.00", "Hf -1.35 -4.34 0.00", "O -1.52 1.18 -0.09", "Hf -3.61 1.62 -0.29", "Hf 1.99 -2.06 -0.30", "Hf -1.10 -0.69 -0.48", "F -5.64 0.92 -0.72", "F -0.04 -2.76 -0.73", "Hf -4.06 -2.20 -0.98", "Hf 2.21 1.47 -0.98", "F 0.90 -0.24 -1.08", "O -3.17 -0.35 -1.21", "O -2.91 -3.94 -1.43", "O -2.25 3.42 -1.43", "O 0.46 2.26 -1.71", "O -5.81 -1.42 -1.71", "O -1.10 -1.10 -2.42", "O -3.90 1.61 -2.73", "O 1.71 -2.06 -2.73", "O -3.77 -2.12 -3.07", "Hf -2.79 -0.16 -3.35", "O -1.51 1.39 -3.54", "Hf 0.44 2.02 -3.77", "Hf -0.03 -2.00 -3.97", "O 0.94 -0.04 -4.25"]}, "run_times": ["r²SCAN relaxation in VASP (132 atoms): 1,731 s on 32 vCPUs (AMD EPYC).", "single points of a free atom or molecule in VASP, in several spin states (r²SCAN), 2 runs (1 atoms): 32 to 80 s each on 16 vCPUs (AMD EPYC).", "a leg of a r²SCAN trajectory in VASP, 10 runs (133 atoms): 1,483 to 10,701 s each on 32 vCPUs (AMD EPYC, Intel Xeon).", "r²SCAN relaxation in VASP, after an impact, 2 runs (131 atoms): 7,128 to 14,642 s each on 32 vCPUs (Intel Xeon).", "single points in VASP (r²SCAN, r²SCAN+rVV10, PBEsol, RPBE), 3 runs (131 to 133 atoms): 383 to 1,366 s each on 32 vCPUs (AMD EPYC, Intel Xeon).", "single points of a free atom or molecule in VASP, in several spin states (r²SCAN, r²SCAN+rVV10, PBEsol, RPBE), 2 runs (1 atoms): 54 to 267 s each on 16 vCPUs (AMD EPYC).", "r²SCAN single point in VASP, with Bader's charges by critic2 (132 atoms): 262 s on 32 vCPUs (AMD EPYC)."]}